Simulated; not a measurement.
{"formula": "NaPuCl5", "space_group": "C2/c", "property": "Bader charges", "method": {"name": "r²SCAN+U (U = 1 eV on Pu), with Bader's analysis of the density", "program": "our DFT code", "known_error": "In our tests on over 100 crystals, our DFT code's and VASP's mean charges of an element differed by 0.01 e in the median, and by about 0.3 e at most, in perchlorates, where our DFT code's match a calculation with all the electrons."}, "notes": ["Sites are numbered by element in the order of the structure's list, and are given only where an element's atoms differ by 0.05 e or more.", "A Bader charge is not an oxidation state: in a salt it's usually smaller, and in an alloy it also counts how the atoms share the space.", "Our own script averages the atoms' charges, and gives any maximum of the density on a bond between two like atoms of a non-metal or metalloid to those atoms.", "The values leave out spin–orbit coupling.", "The remaining notes are on the crystal's structure and ground state.", "r²SCAN+U can choose the wrong magnetic order, or give one to a crystal that really has none."], "caution": "The crystal's structure or ground state is in some doubt; see the notes after the results.", "values": {"mean_charges_e": {"Na": 0.9, "Pu": 2.32, "Cl": -0.64}, "charges_of_unlike_sites_e": {"Cl1": -0.67, "Cl2": -0.61, "Cl3": -0.67}, "mean_basin_volumes_Å3": {"Na": 10.5, "Pu": 17.8, "Cl": 33.0}}, "structure": {"cell": {"a": 8.709, "b": 11.226, "c": 8.141, "beta": 94.05}, "sites": [["Na", "4a", 0, 0, 0], ["Pu", "4e", 0, 0.4175, 0.25], ["Cl", "4e", 0, 0.1845, 0.25], ["Cl", "8f", 0.0524, 0.374, 0.5713], ["Cl", "8f", 0.2028, 0.0936, 0.7722]], "relaxed_in": "r²SCAN+U (U = 1 eV on Pu)", "starting_structure": "a calculated one from the Alexandria database"}, "ground_state": {"method": "r²SCAN+U", "program": "our DFT code", "energy_above_hull_meV_per_atom": 15, "magnetic_order": "ferromagnetic", "kind_of_order_is_decided_in_this_method": false}, "notes_on_the_results": {"notes": ["The basins leave out 3% of the cell, where the density is under 0.001 electrons per bohr³.", "The remaining notes are on the crystal's structure and ground state.", "The ground state's moments on plutonium are the spins alone, without the orbital moments that spin–orbit coupling brings. The real moments on plutonium, and their order, may be quite different, or they may vanish.", "The magnetic order is undecided, since the lowest states are too close to rank with confidence.", "The gap depends on the order: in r²SCAN+U and on the same k-points, another state, with opposed spins and no net moment, has a gap that is 0.05 eV wider."]}, "run_times": {"this_property": ["Our DFT code, r²SCAN+U single point with Bader charges (14 atoms, 192 k-points, spin-polarised): 2.1 min on 16 vCPUs (Intel Xeon)."]}}